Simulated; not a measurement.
{"formula": "VCoSi", "space_group": "F-43m", "property": "orbital make-up of the electronic states", "method": {"name": "r²SCAN, with Löwdin's projections of the states", "program": "our DFT code", "known_error": "In our tests on 61 crystals, our DFT code and VASP agreed within 0.05 eV on a centre and 1 point on a share nine times in ten, but another choice of orbitals often changes a share by 10 to 60% of itself, and typically moves a centre by 0.1 eV, or by 0.3 for an early metal's d and 0.7 for a metal's p."}, "notes": ["Our DFT code projects the states on free atoms' orbitals, made orthogonal by Löwdin's method, and our own script averages over energy, so counts and shares are approximate.", "A shell's centre is the mean energy of the middle 80% of its filled states, over all its element's atoms, and its marks are the means around their 10% and 90% points. Its count includes its share of the bonds, so a formally empty shell has one too.", "Energies are from the valence-band top, and states are counted down to −12 eV, or −17 for V 3d and Si 3p. A shell may have gaps between its marks, so its centre is a mean and needn't be a level. Weight in a distant band can pull a mark far out, and the centre too.", "The shares of the highest filled and the lowest empty state are means over any states that are degenerate with them. Those within 0.3 eV can differ, since a flatter band nearby can outweigh that state.", "The rest of the states lies in shells that aren't named, such as most elements' outer s, or in no orbital, as between the atoms. Most metals' empty p shells aren't projected on, so their neighbours' counts and shares take in part of that weight.", "The remaining notes are on the crystal's structure and ground state.", "r²SCAN puts the magnetic metals Cr, Fe and Co too low in energy beside many of their compounds, so one that has been made can seem unstable, most of all where that element is among its competing phases.", "In an intermetallic compound, boride, carbide or silicide of a transition metal, the gap in r²SCAN can be too wide as well as too narrow."], "values": {"filled_shells": {"V 3d": {"electrons_per_atom": 3.9, "centre_eV": -1.6, "lower_mark_eV": -4.3, "upper_mark_eV": -0.3}, "Co 3d": {"electrons_per_atom": 7.9, "centre_eV": -1.96, "lower_mark_eV": -3.5, "upper_mark_eV": -0.7}, "Si 3p": {"electrons_per_atom": 3.2, "centre_eV": -2.93, "lower_mark_eV": -4.9, "upper_mark_eV": -0.4}}, "shares_within_0.3_eV_of_the_valence_band_top_percent": {"Co 3d": 39, "V 3d": 35, "Si 3p": 20, "the rest": 6}, "shares_within_0.3_eV_of_the_conduction_band_bottom_percent": {"V 3d": 90, "Co 3d": 4, "Si 3p": 4, "the rest": 3}, "shares_of_the_highest_filled_state_percent": {"Si 3p": 44, "Co 3d": 38, "V 3d": 14, "the rest": 4}, "shares_of_the_lowest_empty_state_percent": {"V 3d": 98, "the rest": 2}}, "structure": {"cell": {"a": 5.381}, "sites": [["V", "4a", 0, 0, 0], ["Co", "4c", 0.25, 0.25, 0.25], ["Si", "4b", 0.5, 0.5, 0.5]], "relaxed_in": "r²SCAN", "starting_structure": "a calculated one from the Open Quantum Materials Database"}, "ground_state": {"method": "r²SCAN", "program": "our DFT code", "energy_above_hull_meV_per_atom": 20, "magnetic_order": "none"}, "notes_on_the_results": {"notes": ["The remaining notes are on the crystal's structure and ground state.", "The crystal lies 20 meV per atom above another structure of this formula, a measured one (COD 8102916) in space group Pnma."]}, "run_times": {"this_property": ["Our DFT code, r²SCAN single point with density of states (3 atoms, 10×10×10 k-mesh, 18×18×18 k-mesh for the density of states): 8 s on 4 vCPUs (AMD EPYC)."]}}